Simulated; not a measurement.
{"formula": "CaLaPt2P2", "space_group": "P-3m1", "property": "optical response and colour of a metal", "method": {"name": "r²SCAN", "program": "dft", "known_error": "In our tests on 21 metals, its reflectance near 633 nm missed the measured one by 4 percentage points in the median, but by 19 to 28 in copper, TiN and AuAl₂, and in an earlier test by 38 in VN."}, "notes": ["The spectrum is that of independent particles, without local fields or spin–orbit coupling. The free electrons' damping isn't calculated, but taken as 0.1 eV. The transitions between bands are smeared by 0.1 eV, and their lifetimes, which would smooth peaks and dips, are left out.", "A reflectance is a flat surface's at normal incidence, and the colour is that of its mirror reflection in daylight. They and ε are means over polarisations. The film is free-standing and has that mean ε, and the sunlight is AM1.5G. The sphere is far smaller than the wavelength, and a value for a range is a mean over photon energy. The dip is the lowest clear local minimum from 390 to 750 nm, and its place is only rough.", "r²SCAN misplaces the f levels of La, so the transitions from or to them are unreliable.", "The lowest plasmon is taken as the first energy at which ε₁ rises through zero with an ε₂ under 2, or under 5 if that zero is sharp. The strongest peak of energy loss can lie far higher. Over 8 eV ε₁ often grazes zero, so the plasmon can be many eV wide, and another zero could have counted. Its energy hasn't been tested against measurement."], "structure": {"cell": {"a": 4.139, "c": 8.295}, "sites": [["Ca", "1a", 0, 0, 0], ["La", "1b", 0, 0, 0.5], ["Pt", "2d", "1/3", "2/3", 0.2435], ["P", "2d", "1/3", "2/3", 0.75]], "relaxed_in": "r²SCAN", "starting_structure": "a calculated one, made by putting other elements into a structure from the Materials Project or the Crystallography Open Database and relaxing it with the learned potential PET-OMat"}, "values": {"unscreened_plasma_energy_of_free_electrons_eV": 3.94, "least_unscreened_plasma_energy_over_polarisations_eV": 0.81, "polarisation_of_plasmon_and_onset": "across c", "lowest_plasmon_eV": 14.58, "interband_onset_eV": null, "reflectance_percent": {"450 nm": 30, "550 nm": 33, "633 nm": 44, "650 nm": 47}, "permittivity_at_633_nm": {"ε1": -0.02, "ε2": 7.0}, "dip_in_reflectance": {"wavelength_nm": 440, "reflectance_percent": 30}, "interband_ε2": {"0.5 eV": 12, "0.75 eV": 20, "1 eV": 28, "1.25 eV": 24, "1.5 eV": 16, "2 eV": 6.8, "3 eV": 8.5, "5 eV": 7.7}, "plasmonic_quality_−ε1/ε2_at_633_nm": 0.0, "colour_CIELAB": {"L*": 66, "a*": 4, "b*": 6, "C*": 7}, "sunlight_absorbed_by_an_opaque_piece_percent": 51, "daylight_through_a_10_nm_film_percent": 49, "width_of_hyperbolic_range_eV": 0.28, "absorption_of_a_small_sphere_in_water_um2_per_um3": {"400 to 700 nm": 19, "700 to 1350 nm": 6.6}, "mean_interband_ε2_from_800_to_2500_nm": 22}, "ground_state": {"method": "r²SCAN", "program": "dft", "energy_above_hull_meV_per_atom": 7, "magnetic_order": "none"}, "notes_on_the_results": {"notes": ["The free electrons' plasma energy is 3.94 eV (4.8 across c and 0.8 along c). The plasmon is given for light polarised across c, where the crystal conducts best. That polarisation's ε₁ first rises through zero at 2.15 eV, but with an ε₂ of 6.8 that is too damped to count as a plasmon. The lowest zero that is sharp, or has little loss, is the plasmon at 14.58 eV.", "Up to 8 eV, the mean ε₂ of the transitions between bands has local peaks of 28 at 1.1 eV and 9.6 at 3.6 eV. For light polarised across c, the ε₂ of the transitions between bands is already over 1 at 0.3 eV, the lowest energy that is looked at, so no onset is given. A clear window, in which it stays under 1 just above the plasmon, is looked for only where the plasmon lies under 5 eV.", "At 633 nm, by axis, ε is −3.8 + 7.1i across c and 7.6 + 6.9i along c. Depending on the polarisation, it reflects 51% across c and 31% along c, a contrast of 21 points by the unrounded values.", "Between 0.5 and 5 eV, a small sphere of it in water absorbs with its most prominent peak at 2.02 eV, where its cross-section for each volume is 24 μm² per μm³ and ε is −2.4 + 6.8i for the polarisation that absorbs most. By 5 eV that cross-section has risen further, to 48. The sphere's plasmon needs ε₁ near −3.5 and a small ε₂.", "From 0.3 eV, the lowest energy that is looked at, to 0.58 eV the crystal is hyperbolic: ε₁ is negative for one polarisation and positive for another, and in both larger in size than ε₂. The loss matters least at 0.38 eV, where ε is −117 + 54i across c and 17 + 3.4i along c. Its upper end is set by the negative ε₁, and just beyond it ε is −31 + 32i across c."]}, "run_times": {"this_property": ["r²SCAN single point with independent-particle optics (6 atoms, 576 k-points, 63 empty bands): 5.5 min on 4 vCPUs (AMD EPYC)."]}}